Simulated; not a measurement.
{"formula": "Hf2NiGa3", "space_group": "Cm", "property": "relaxed structure and formation energy", "method": {"name": "r²SCAN", "program": "dft", "known_error": "On alloys and other crystals with few anions or none in our tests, it missed measured formation enthalpies by 0.05 eV per atom and volumes by 1.5% on average. Its competing phases and elements may have used any of our builds. Put on one zero, their energies agreed within 0.13 meV per atom in nine of ten, but about one magnetic run in fifty ended in another state."}, "notes": ["A learned potential took the relaxation's first steps, and DFT finished it. No distortion of lower symmetry was looked for, except any that an order of spins or orbitals brings, so the crystal may be unstable against one.", "The values with spin–orbit coupling rest on a further run, with no atom moved. All the others leave it out.", "The hull is built from a list of measured and predicted phases of these elements, in the same method. Most of those were relaxed by a learned potential and then loosely by DFT, which in a few left the potential's cell as it was.", "In our tests the cohesive energies of 22 transition metals missed by 0.4 eV per atom on average, and a compound carries its elements' errors in proportion.", "The states at the Fermi level are averaged over about 0.1 eV.", "A label such as Hf1 counts that element's sites, in the structure's order.", "The formation energy is relative to hcp Hf, ferromagnetic fcc Ni and α-Ga.", "Our list of phases has no other structure of this formula, so none was compared.", "The relaxed crystal is itself among the listed phases, one from the Materials Project."], "values": {"formation_energy_eV_per_atom": -0.566, "energy_above_hull_meV_per_atom": 27, "cohesive_energy_eV_per_atom": 4.88, "band_gap_eV": 0.0, "states_at_fermi_level_per_eV_per_atom": 0.4, "unenhanced_sommerfeld_coefficient_mJ_per_K2_per_mol_of_atoms": 0.95, "density_g_per_cm3": 10.73, "volume_Å3_per_atom": 16.12, "magnetic_order": "none", "formation_energy_with_spin_orbit_eV_per_atom": -0.566, "band_gap_with_spin_orbit_eV": 0.0, "states_at_fermi_level_with_spin_orbit_per_eV_per_atom": 0.41, "dimensions_of_bonding": 3, "is_polar": true, "nearest_neighbours_Å": {"Ni–Ga": 2.35, "Hf–Ga": 2.81}, "neighbours": {"Hf1": "9 Ga at 2.84 to 3.03 Å, 3 Ni (1 at 2.98 and 2 at 3.03 Å) and 4 Hf (1 at 3.27, 1 at 3.29 and 2 at 3.68 Å)", "Hf2": "9 Ga at 2.81 to 3.28 Å, 3 Ni (2 at 2.85 and 1 at 2.87 Å) and 4 Hf (1 at 3.27, 1 at 3.29 and 2 at 3.68 Å)", "Ni": "4 Ga (2 at 2.35, 1 at 2.36 and 1 at 2.50 Å) and 6 Hf at 2.85 to 3.03 Å", "Ga1": "1 Ni at 2.50 Å, 3 Ga (2 at 2.50 and 1 at 2.55 Å) and 6 Hf at 2.86 to 3.03 Å", "Ga2": "1 Ni at 2.36 Å, 3 Ga (2 at 2.50 and 1 at 2.80 Å) and 6 Hf (5 at 2.81 to 2.87 and 1 at 3.28 Å)", "Ga3": "2 Ni at 2.35 Å, 2 Ga at 2.55 and 2.80 Å and 6 Hf at 2.84 to 2.98 Å"}, "lowest_mixture_of_other_formulas": [{"formula": "Hf2Ga3", "space_group": "Fdd2", "share_of_atoms": 0.417, "formation_energy_eV_per_atom": -0.561, "structure_is_from": "the Materials Project"}, {"formula": "HfNiGa2", "space_group": "I4mm", "share_of_atoms": 0.333, "formation_energy_eV_per_atom": -0.576, "structure_is_from": "the Materials Project"}, {"formula": "HfNiGa", "space_group": "P-62m", "share_of_atoms": 0.25, "formation_energy_eV_per_atom": -0.672, "structure_is_from": "the Materials Project"}], "energy_above_that_mixture_meV_per_atom": 27}, "structure": {"cell": {"a": 9.684, "b": 4.111, "c": 6.438, "beta": 130.99}, "sites": [["Hf", "2a", 0, 0, 0], ["Hf", "2a", 0.0833, 0, 0.5807], ["Ni", "2a", 0.3704, 0, 0.559], ["Ga", "2a", 0.3769, 0, 0.1773], ["Ga", "2a", 0.6841, 0, 0.9545], ["Ga", "2a", 0.7158, 0, 0.4196]], "relaxed_in": "r²SCAN", "before_relaxation": {"source": "a calculated one from the Materials Project", "space_group": "Cm", "cell": {"a": 9.743, "b": 4.155, "c": 6.443, "beta": 130.77}, "sites": [["Hf", "2a", 0, 0, 0], ["Hf", "2a", 0.082, 0, 0.5791], ["Ni", "2a", 0.3703, 0, 0.561], ["Ga", "2a", 0.3776, 0, 0.177], ["Ga", "2a", 0.6842, 0, 0.9539], ["Ga", "2a", 0.7157, 0, 0.4187]]}}, "notes_on_the_results": {"notes": ["No lower state came from starting with parallel or opposed spins."]}, "run_times": {"relaxation_and_ground_state": ["r²SCAN single point, 10 runs: from 10 s (6 atoms, 96 k-points, spin-polarised) to 2.1 min (12 atoms, 180 k-points, spin-polarised, light settings) on 4 vCPUs, summing to 6.8 min.", "r²SCAN relaxation (6 atoms, 400 k-points, 8 steps): 39 s on 4 vCPUs (Intel Xeon 6975P-C).", "r²SCAN single point with band energies (6 atoms, 480 k-points, bands at 641 k-points): 1.9 min on 4 vCPUs (Intel Xeon Platinum 8488C).", "r²SCAN single point with density of states (6 atoms, 196 k-points, 1,568-point k-mesh for the density of states): 42 s on 4 vCPUs (Intel Xeon).", "r²SCAN+SOC single point with density of states (6 atoms, 196 k-points, 1,568-point k-mesh for the density of states): 56 s on 16 vCPUs (AMD EPYC).", "Together these used 55 vCPU-minutes."]}}